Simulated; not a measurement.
{"property": "how strain changes a hop's barrier", "host": "zinc-blende BN", "formula": "BN", "defect": "an interstitial Au", "symbol": "Au_i", "method": "Plane-wave PAW DFT, in a supercell of 256 sites with one k-point away from Γ, Gaussian smearing of 0.01 eV and no symmetry, at 0 K and without vibrations, dispersion or spin–orbit coupling. The starts are the lowest form and the highest saddle of the lowest path for long-range travel that a search with elastic bands had found in r²SCAN, without strain and with an older build. r²SCAN relaxed the atoms to 0.005 eV/Å without strain, and to 0.01 at each strain of the series. The saddle, to twice those forces, came from a minimum-mode search that tested its curvature and order once but not its ends, and was mostly followed by relaxations across that mode and our own Newton steps along it. HSE06 and PBEsol each moved the atoms again, without strain. Each method has its own lattice and elastic constants, and its cutoff's middle is 570 eV in r²SCAN, 510 eV in HSE06 and 510 eV in PBEsol. Each relaxed cell was searched for lower electronic states. A strained one starts from the unstrained structure and magnetic order, so another form may come lower under strain. Dipoles come from the stress less the perfect supercell's, averaged over the defect's own symmetry. Charged formation energies have Kumagai and Oba's correction, with r²SCAN's static permittivity and its slope in the strain. Their dipoles take the band edge's own slope, in place of the program's estimated offset. A barrier is a plain difference of energies.", "known_error": "This kind missed its check against measurements. The main methods missed five measured migration volumes, all small, by 93% of their mean size on average. Only one was in a host with a gap, germanium, where r²SCAN has the right sign but over twice the size. No saddle's anisotropy was checked. A migration volume can depend on the supercell's size, mostly in oxides and Ge. In r²SCAN a larger supercell changed 13 of 77 migration volumes by over 10% and 0.5 Å³, with a median of 19% among those. Ten of them were among the 32 in oxides, and two among the five in Ge.", "definitions": "Strain and stress are positive in tension. The conventional cell's a lies along x and its b in the plane of x and y, and tensors are listed as xx, yy, zz, yz, xz and xy. The elastic dipole is minus the formation energy's slope in the strain, with the atoms' chemical potentials fixed. The relaxation volume is that energy's slope in the pressure, where 1 Å³ is 6.24 meV/GPa. It's the crystal's change of volume at a fixed number of sites. An atom's listed neighbours are only its nearest, and may leave out bonds that are over about a tenth longer. A charged defect's values depend on where its electrons go, and have the Fermi level tied to the valence band's top unless they name the conduction band. Where a strain splits either edge, dipoles and slopes take its mean. The barrier is the saddle's energy over the lowest form's, which needn't lie beside it, and leaves out the defect's formation. The migration dipole is the saddle's less the mean over the lowest form's orientations, and a positive migration volume means that pressure raises the barrier. Under biaxial strain the crystal is a film on the named plane with a free face, and under uniaxial stress a bar along the named direction with free sides, both by linear elasticity. Slopes are for the printed orientation under each equivalent plane or direction. The series takes at each sign the one that lowers the energy most, as if the defect could turn, and does so for the form and the saddle separately, so it gives the easiest copy of this hop, which needn't be enough for long-range travel. The barrier's slopes hold only while a strain splits the lowest form's orientations by less than kT.", "notes": ["In its lowest form the added Au has taken a site of B, and the lattice nearby has made room for the B that it ousted.", "This charge needn't be the stable one at a given Fermi level.", "The series changes the barrier by more than the margin at which the search met another saddle on this path. No such rival was strained, so at the larger strains this needn't be the barrier to travel."], "host_crystal": {"space_group": "F-43m", "a_b_c_Å": {"r²SCAN": [3.61, 3.61, 3.61], "HSE06": [3.596, 3.596, 3.596], "PBEsol": [3.606, 3.606, 3.606]}, "volume_per_atom_Å3": {"r²SCAN": 5.88, "HSE06": 5.81, "PBEsol": 5.86}, "bulk_modulus_GPa": {"r²SCAN": 390, "HSE06": 404, "PBEsol": 386}, "elastic_constants_in_r²SCAN_GPa": {"C11": 823, "C12": 174, "C44": 467}, "band_gap_eV": {"r²SCAN": 5.0, "HSE06": 5.8, "PBEsol": 4.29}, "gap_under_pressure_meV_per_GPa": {"r²SCAN": 3.3, "HSE06": 3.3, "PBEsol": 2.7}}, "lowest_form": {"charge": -1, "net_spin_μB": 0, "structure_in_r²SCAN": {"point_group_within_0.04_Å": "m", "in_words": "One Au has 4 N at 1.95 to 2.03 Å and 1 B at 2.05 Å, and lies 0.27 Å from a site of B, which in the perfect crystal has 4 neighbours at a mean 1.56 Å. One B lies between the sites, with 2 N at 1.37 to 1.40 Å and 1 B at 1.46 Å. One B lies between the sites, with 1 B at 1.46 Å, 2 N at 1.50 Å and 1 Au at 2.05 Å. A site of B, which in the perfect crystal has 4 neighbours at a mean 1.56 Å, is empty, with 4 N at 1.78 to 1.87 Å from its middle. The host's other largest moves are N by 0.67 Å, N by 0.39 Å, N by 0.39 Å and N by 0.32 Å.", "nearest_atoms_Å": ["Au 0.00 1.18 1.18", "B -0.71 -0.55 -0.55", "B 0.66 -0.20 -0.19", "N -1.12 -1.48 -1.48", "N -1.47 0.28 0.28", "N 1.17 -1.39 0.57", "N 1.16 0.57 -1.39", "N 1.19 2.49 0.26", "N 1.19 0.26 2.49", "N -1.03 2.42 2.42"]}, "Bader_charges_and_volumes_in_r²SCAN": "Au +0.37 e and 13.1 Å³; B +0.95 e and 4.0 Å³; B +1.79 e and 2.2 Å³; the perfect host's B +2.26 e and 1.5 Å³; the perfect host's N -2.26 e and 10.3 Å³", "elastic_dipole_eV": {"r²SCAN": [87.4, 56.0, 56.0, -6.4, 9.5, 9.5], "HSE06": [87.4, 56.4, 56.4, -6.3, 9.4, 9.4], "PBEsol": [82.4, 53.7, 53.7, -5.8, 8.8, 8.8]}, "relaxation_volume_Å3": {"r²SCAN": 27.3, "HSE06": 26.5, "PBEsol": 26.2}, "relaxation_volume_with_the_Fermi_level_at_the_conduction_band_Å3": {"r²SCAN": 26.7, "HSE06": 25.9, "PBEsol": 25.8}}, "saddle": {"charge": -1, "net_spin_μB": 0, "structure_in_r²SCAN": {"point_group_within_0.04_Å": "1", "in_words": "One Au has 4 N at 1.89 to 2.02 Å and 1 B at 1.94 Å, and lies on a site of B, which in the perfect crystal has 4 neighbours at a mean 1.56 Å. One B has 3 N at 1.30 to 1.46 Å, and lies 0.58 Å from a site of B, which in the perfect crystal has 4 neighbours at a mean 1.56 Å. One N lies between the sites, with 2 B at 1.29 to 1.30 Å. In all, the count of empty sites is 0, and that of guests and atoms off their own sites 4. The host's other largest moves are N by 0.44 Å, N by 0.43 Å, N by 0.41 Å and B by 0.31 Å.", "nearest_atoms_Å": ["B 0.98 0.25 -0.01", "Au -0.31 1.14 -1.16", "B -0.47 -1.30 0.79", "N -0.20 -0.09 0.39", "N -1.36 -1.86 -0.19", "N 0.56 -1.79 1.71", "B 1.67 1.27 0.88", "N 0.83 2.23 -2.20", "N -1.51 -0.08 -2.17", "N -1.48 2.22 0.09"]}, "elastic_dipole_eV": {"r²SCAN": [71.9, 82.3, 65.6, 6.7, -5.7, 14.5], "HSE06": [71.4, 82.1, 64.8, 5.6, -4.2, 16.0], "PBEsol": [68.3, 78.1, 62.1, 6.5, -4.7, 13.3]}, "relaxation_volume_Å3": {"r²SCAN": 30.1, "HSE06": 28.8, "PBEsol": 28.8}, "relaxation_volume_with_the_Fermi_level_at_the_conduction_band_Å3": {"r²SCAN": 29.5, "HSE06": 28.3, "PBEsol": 28.4}}, "hop": {"largest_moves_between_its_ends": "N by (1.1, 0.2, -0.3) Å and B by (0.1, -0.2, -0.8) Å", "barrier_eV": {"r²SCAN": 5.52, "HSE06": 5.88, "PBEsol": 5.24}, "migration_dipole_eV": {"r²SCAN": [5.4, 15.8, -0.9, 6.7, -5.7, 14.5], "HSE06": [4.6, 15.3, -2.0, 5.6, -4.2, 16.0], "PBEsol": [5.1, 14.8, -1.2, 6.5, -4.7, 13.3]}, "migration_volume_Å3": {"r²SCAN": 2.8, "HSE06": 2.4, "PBEsol": 2.6}, "slopes_of_the_barrier": {"meV_per_%_of_biaxial_strain": {"(0 0 1)": {"r²SCAN": -217, "HSE06": -208, "PBEsol": -205}, "(0 1 0)": {"r²SCAN": 21, "HSE06": 41, "PBEsol": 29}, "(1 0 0)": {"r²SCAN": -127, "HSE06": -113, "PBEsol": -113}}, "meV_per_%_of_strain_under_uniaxial_stress": {"[1 1 0]": {"r²SCAN": -254, "HSE06": -263, "PBEsol": -235}, "[1 -1 0]": {"r²SCAN": 36, "HSE06": 53, "PBEsol": 28}, "[1 0 -1]": {"r²SCAN": -46, "HSE06": -20, "PBEsol": -32}, "[0 1 1]": {"r²SCAN": -130, "HSE06": -112, "PBEsol": -122}, "[0 1 -1]": {"r²SCAN": 3, "HSE06": -2, "PBEsol": 7}, "[1 0 1]": {"r²SCAN": 68, "HSE06": 62, "PBEsol": 61}}}, "classical_rates_with_an_assumed_prefactor_of_1e13_per_s": {"at_400_°C": {"log10_of_hops_per_s": {"r²SCAN": -28.3, "HSE06": -31.0, "PBEsol": -26.2}, "factor_at_1_GPa_of_pressure": {"r²SCAN": 0.74, "HSE06": 0.77, "PBEsol": 0.76}, "range_of_the_methods_in_decades": 4.8}}}, "agreement_of_the_methods": "Each of the defect's volumes and slopes has 3 methods. Of the 13 that aren't close to zero, they agree on every sign, and their range is a median 11% of the largest size.", "series_in_r²SCAN": {"hydrostatic_pressure": {"volume_change_%": [-1.5, 0.0, 1.5], "pressure_GPa": [6.04, 0.0, -5.69], "lowest_form": {"mean_distance_from_Au_to_its_4_nearest_N_Å": [1.98, 1.989, 1.998]}, "saddle": {"mean_distance_from_Au_to_its_4_nearest_N_Å": [1.962, 1.97, 1.979]}, "barrier_eV": [5.624, 5.522, 5.42]}, "biaxial_strain_on_(0 0 1)_unless_another_is_named": {"strain_%": [-2.0, -1.0, 0.0, 1.0, 2.0], "stress_GPa": [-19.91, -9.59, 0.0, 8.9, 17.17], "volume_change_per_unit_strain": 1.58, "lowest_form": {"plane": ["(1 0 0)", "(1 0 0)", null, "(0 0 1)", "(0 0 1)"], "mean_distance_from_Au_to_its_4_nearest_N_Å": [1.97, 1.979, 1.989, 1.999, 2.008]}, "saddle": {"plane": ["(0 1 0)", "(0 1 0)", null, "(0 0 1)", "(0 0 1)"], "mean_distance_from_Au_to_its_4_nearest_N_Å": [1.955, 1.963, 1.97, 1.979, 1.987]}, "barrier_eV": [6.067, 5.797, 5.522, 5.449, 5.367]}, "uniaxial_stress_along_[1 1 0]_unless_another_is_named": {"strain_%": [-1.0, 0.0, 1.0], "stress_GPa": [-9.6, 0.0, 8.99], "volume_change_per_unit_strain": 0.79, "lowest_form": {"direction": ["[0 1 1]", null, "[1 1 0]"], "mean_distance_from_Au_to_its_4_nearest_N_Å": [1.984, 1.989, 1.995]}, "saddle": {"direction": ["[1 0 1]", null, "[1 1 0]"], "mean_distance_from_Au_to_its_4_nearest_N_Å": [1.969, 1.97, 1.979]}, "barrier_eV": [5.659, 5.522, 5.452]}}, "run_times": ["r²SCAN relaxation and search for lower states of the perfect supercell, in the DFT code (256 atoms): 100 s on 8 vCPUs (AMD EPYC).", "r²SCAN relaxation and search for lower states, in the DFT code (257 atoms): 305 s on 8 vCPUs (AMD EPYC 9755).", "r²SCAN relaxations and searches for lower states under strain of the perfect supercell, in the DFT code, 7 runs (256 atoms): 153 to 431 s each on 8 vCPUs (AMD EPYC).", "r²SCAN relaxations and searches for lower states under strain, in the DFT code (257 atoms): 1,588 s on 8 vCPUs (AMD EPYC 9755).", "r²SCAN saddle search and search for lower states, in the DFT code (257 atoms): 1,410 s on 8 vCPUs (AMD EPYC 9755).", "r²SCAN saddle searches and searches for lower states under strain, in the DFT code (257 atoms): 2,704 s on 8 vCPUs (AMD EPYC 9755).", "HSE06 relaxation and search for lower states of the perfect supercell, in the DFT code (256 atoms): 29 s on one H200.", "HSE06 relaxation and search for lower states, in the DFT code (257 atoms): 28 s on one H100.", "HSE06 saddle search and search for lower states, in the DFT code (257 atoms): 103 s on one H100.", "PBEsol relaxation and search for lower states of the perfect supercell, in the DFT code (256 atoms): 63 s on 8 vCPUs (AMD EPYC).", "PBEsol relaxation and search for lower states, in the DFT code (257 atoms): 133 s on 8 vCPUs (AMD EPYC 9755).", "PBEsol saddle search and search for lower states, in the DFT code (257 atoms): 153 s on 8 vCPUs (AMD EPYC 9755)."]}